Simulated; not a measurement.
{"material": "amorphous Si₀.₇Ga₀.₃O₁.₈₅ on SiGe", "family": "amorphous insulators on silicon, germanium and other cubic channels", "design": {"channel": "SiGe", "host": "Si", "guest": "Ga", "share": 0.3, "nitrogen": 0}, "what": "one periodic stack of amorphous Si₀.₇Ga₀.₃O₁.₈₅ and SiGe(001), with two interfaces", "formula": "Ga14Ge44O103Si77", "method": "A stack is periodic, with two abrupt interfaces on SiGe(001), and has no native oxide, interlayer, hydrogen or fixed charge. The insulator has just enough extra anions to take the electrons of the faces' cut bonds. The channel is an unstrained, ordered cell of eight atoms, and not a random alloy. The insulator was melted and quenched between the faces by the learned potential PET-MAD, with every mass set to 25 u, under restraints that keep the channel whole, its back bonds free of anions, the anions apart and the film unpolarised. Then r²SCAN relaxed it for up to about eight steps at one k-point, with the channel's inner planes held, and lined up the two sides by the potentials at their atoms. The insulator's edges are medians over 6 cells of the glass alone, which PET-MAD quenched and r²SCAN relaxed. They are from PBE0 with 1/ε∞ of exact exchange, in one snapshot of PET-MAD's zero-point and 300 K vibrations. The channel's edges are HSE06's at r²SCAN's lattice, with the valence edge raised as spin–orbit coupling raises r²SCAN's. The code is our DFT code, but for the channel's lattice and spin–orbit shift and the glass's ε∞, which are VASP's.", "check_against_measurements": {"summary": "This method failed its check, against internal photoemission from one group on 12 channels and photoemission from seven groups on silicon. Between channels, a change in the insulator's conduction edge over the channel's valence edge was 0.68 eV off (root mean square), where 0.5 was allowed and predicting no change gives 0.70. A change of insulator was 0.69 eV off for electrons, against 0.64, and 0.87 for holes, against 0.92. Without silica, both were about twice as far off as predicting no change. Against internal photoemission, the conduction edges of insulators other than silica lay 0.5 eV too low on silicon, on average, and 0.5 eV too high on germanium. Barriers for holes were 0.7 eV too high on average, and Al₂O₃'s and HfO₂'s on silicon 0.9 to 2.3 eV too high. Nine of the alloy channels weren't compared, SiGe among them. The channel's gap, which the barrier for electrons subtracts, is unchecked, as are the density, the permittivity and the bonds.", "properties": {}}, "caveats": ["The potential feels no long-range field, and it sets where the ions near the interface end up, and so the interface's dipole. Melting eight pairs again in r²SCAN moved their mean barriers by up to 0.7 eV, and the standard errors leave that out.", "A stack has a gap if r²SCAN gives it over 0.3 eV at its one k-point. The others are averaged in, and the mean is unsound if they are the majority.", "By our own rule, a cell is partly crystallised if its cations' strongest Bragg peak is over half a perfect crystal's. Glassy ones have 0.15 to 0.4 of it, and some lie between.", "The hybrid's gaps of these glasses can miss those of real films by about 2 eV either way. Silica's is 9.9 eV against a measured 8.9 (Afanas'ev and Stesmans, 2000)."], "this_stack": {"electron_barrier_ev": 2.093, "hole_barrier_ev": 5.085, "r2scan_gap_at_one_k_point_ev": 1.074}, "mean_of_all_stacks": {"electron_barrier_ev": 2.395, "hole_barrier_ev": 4.782, "percent_with_a_gap": 70.0}, "partly_crystallised": false, "strongest_bragg_peak_of_the_cations": 0.169, "mean_atom_of_the_channel_faces": {"bonds_to_insulator_anions": 2.062, "bonds_to_insulator_cations": 0.125, "bonds_along_the_face": 0.0, "share_with_under_four_bonds": 0.0}, "largest_force_left_ev_angstrom": 0.222, "quench_ps": 13.8, "structure_from_learned_potential": {"lattice_angstrom": [[11.106, 0.0, 0.0], [0.0, 11.106, 0.0], [0.0, 0.0, 33.834]], "sites_fractional": [["Si", 0.0384, 0.0068, 0.4071], ["Ge", 0.2282, 0.229, 0.407], ["Si", 0.0467, 0.5155, 0.4192], ["Ge", 0.2339, 0.746, 0.4074], ["Si", 0.5359, 0.0021, 0.4082], ["Ge", 0.7385, 0.2151, 0.4099], ["Si", 0.5334, 0.516, 0.4094], ["Ge", 0.7357, 0.7298, 0.4112], ["Si", 0.1216, 0.3795, 0.3692], ["Ge", 0.3888, 0.1183, 0.3714], ["Si", 0.128, 0.875, 0.3632], ["Ge", 0.3864, 0.625, 0.3714], ["Si", 0.6325, 0.3722, 0.3703], ["Ge", 0.8883, 0.1145, 0.3694], ["Si", 0.6314, 0.8683, 0.366], ["Ge", 0.891, 0.613, 0.376], ["Si", 0.0016, 0.2514, 0.3288], ["Ge", 0.2548, 0.005, 0.3272], ["Si", 0.9983, 0.7453, 0.3291], ["Ge", 0.2519, 0.5029, 0.3293], ["Si", 0.5049, 0.2517, 0.3296], ["Ge", 0.7529, 0.0003, 0.3275], ["Si", 0.5018, 0.7492, 0.3278], ["Ge", 0.7555, 0.5014, 0.3303], ["Si", 0.1223, 0.125, 0.2872], ["Ge", 0.3778, 0.375, 0.2872], ["Si", 0.1223, 0.625, 0.2872], ["Ge", 0.3778, 0.875, 0.2872], ["Si", 0.6223, 0.125, 0.2872], ["Ge", 0.8778, 0.375, 0.2872], ["Si", 0.6223, 0.625, 0.2872], ["Ge", 0.8778, 0.875, 0.2872], ["Si", 0.0027, 0.0, 0.2462], ["Ge", 0.2472, 0.25, 0.2462], ["Si", 0.0027, 0.5, 0.2462], ["Ge", 0.2472, 0.75, 0.2462], ["Si", 0.5027, 0.0, 0.2462], ["Ge", 0.7472, 0.25, 0.2462], ["Si", 0.5027, 0.5, 0.2462], ["Ge", 0.7472, 0.75, 0.2462], ["Si", 0.1223, 0.375, 0.2052], ["Ge", 0.3778, 0.125, 0.2052], ["Si", 0.1223, 0.875, 0.2052], ["Ge", 0.3778, 0.625, 0.2052], ["Si", 0.6223, 0.375, 0.2052], ["Ge", 0.8778, 0.125, 0.2052], ["Si", 0.6223, 0.875, 0.2052], ["Ge", 0.8778, 0.625, 0.2052], ["Si", 0.0027, 0.25, 0.1641], ["Ge", 0.2472, 0.0, 0.1641], ["Si", 0.0027, 0.75, 0.1641], ["Ge", 0.2472, 0.5, 0.1641], ["Si", 0.5027, 0.25, 0.1641], ["Ge", 0.7472, 0.0, 0.1641], ["Si", 0.5027, 0.75, 0.1641], ["Ge", 0.7472, 0.5, 0.1641], ["Si", 0.1223, 0.125, 0.1231], ["Ge", 0.3778, 0.375, 0.1231], ["Si", 0.1223, 0.625, 0.1231], ["Ge", 0.3778, 0.875, 0.1231], ["Si", 0.6223, 0.125, 0.1231], ["Ge", 0.8778, 0.375, 0.1231], ["Si", 0.6223, 0.625, 0.1231], ["Ge", 0.8778, 0.875, 0.1231], ["Si", 0.9969, 0.0037, 0.0838], ["Ge", 0.2468, 0.2516, 0.0813], ["Si", 0.9944, 0.5059, 0.0815], ["Ge", 0.2514, 0.7468, 0.0817], ["Si", 0.4981, 0.0062, 0.0813], ["Ge", 0.7471, 0.2486, 0.0814], ["Si", 0.5024, 0.5042, 0.0822], ["Ge", 0.7453, 0.7504, 0.0812], ["Si", 0.1075, 0.3719, 0.0427], ["Ge", 0.3757, 0.1342, 0.0363], ["Si", 0.1182, 0.8774, 0.0467], ["Ge", 0.391, 0.633, 0.039], ["Si", 0.6157, 0.3752, 0.0424], ["Ge", 0.8771, 0.1227, 0.0395], ["Si", 0.6296, 0.8888, 0.0433], ["Ge", 0.8714, 0.6278, 0.0372], ["Si", 0.9739, 0.2689, 0.9975], ["Ge", 0.186, 0.0492, 0.0098], ["Si", 0.9871, 0.7775, 0.0031], ["Ge", 0.2559, 0.4843, 0.0081], ["Si", 0.5206, 0.2478, 0.9956], ["Ge", 0.727, 0.0282, 0.9911], ["Si", 0.5077, 0.781, 0.9995], ["Ge", 0.7542, 0.473, 0.997], ["O", 0.9225, 0.2167, 0.8852], ["O", 0.5586, 0.066, 0.8721], ["Si", 0.8824, 0.2484, 0.8401], ["O", 0.0022, 0.0013, 0.9085], ["Si", 0.1728, 0.2885, 0.6996], ["O", 0.3062, 0.7509, 0.7013], ["O", 0.0022, 0.4772, 0.6262], ["O", 0.8998, 0.8783, 0.9845], ["O", 0.7572, 0.8153, 0.7274], ["O", 0.978, 0.6034, 0.5558], ["O", 0.6089, 0.5089, 0.8158], ["O", 0.3833, 0.5963, 0.5621], ["Si", 0.2187, 0.7512, 0.665], ["O", 0.8216, 0.6642, 0.8362], ["O", 0.1514, 0.8796, 0.6567], ["O", 0.5485, 0.1333, 0.7136], ["O", 0.3239, 0.3608, 0.983], ["O", 0.7818, 0.8078, 0.4548], ["Si", 0.3917, 0.8612, 0.4736], ["O", 0.5959, 0.3858, 0.8816], ["Si", 0.1491, 0.6534, 0.8481], ["O", 0.3151, 0.2402, 0.6952], ["Si", 0.6628, 0.8463, 0.6919], ["O", 0.3069, 0.9535, 0.5809], ["O", 0.4559, 0.5101, 0.9283], ["O", 0.6634, 0.7309, 0.6618], ["Si", 0.9452, 0.1716, 0.6536], ["Ga", 0.4366, 0.7228, 0.7321], ["O", 0.6893, 0.494, 0.6607], ["O", 0.8749, 0.3702, 0.9862], ["Si", 0.4552, 0.2117, 0.6846], ["Si", 0.8601, 0.1627, 0.4938], ["O", 0.2303, 0.5034, 0.6143], ["O", 0.9925, 0.2433, 0.809], ["O", 0.9539, 0.7962, 0.5076], ["O", 0.3521, 0.0362, 0.7499], ["O", 0.8293, 0.0854, 0.7422], ["Ga", 0.7938, 0.0118, 0.7876], ["O", 0.6952, 0.9711, 0.6709], ["Ga", 0.3178, 0.4251, 0.9321], ["O", 0.0551, 0.7152, 0.9657], ["O", 0.1886, 0.3612, 0.5368], ["O", 0.852, 0.015, 0.4893], ["Ga", 0.5207, 0.5104, 0.6799], ["O", 0.6424, 0.258, 0.6036], ["Si", 0.0546, 0.9402, 0.6879], ["O", 0.2484, 0.3082, 0.4551], ["O", 0.2361, 0.3698, 0.891], ["Si", 0.7631, 0.6239, 0.6564], ["O", 0.282, 0.5273, 0.4802], ["O", 0.2041, 0.9835, 0.9622], ["O", 0.8313, 0.382, 0.8396], ["Si", 0.3161, 0.2934, 0.5438], ["Ga", 0.7255, 0.0983, 0.7029], ["O", 0.1264, 0.1135, 0.4238], ["Si", 0.9106, 0.7466, 0.8102], ["O", 0.4342, 0.7692, 0.7826], ["O", 0.5855, 0.7272, 0.9623], ["O", 0.4007, 0.3011, 0.5842], ["Si", 0.4758, 0.9498, 0.8777], ["Si", 0.1633, 0.6715, 0.9376], ["O", 0.2223, 0.8698, 0.785], ["O", 0.3808, 0.9742, 0.9133], ["O", 0.2117, 0.5456, 0.9579], ["Si", 0.3145, 0.9021, 0.9476], ["O", 0.4509, 0.5617, 0.6363], ["O", 0.126, 0.6369, 0.4248], ["O", 0.0207, 0.2077, 0.9562], ["O", 0.2246, 0.298, 0.8163], ["O", 0.4646, 0.1521, 0.6412], ["O", 0.6246, 0.107, 0.4236], ["Ga", 0.5063, 0.9984, 0.7488], ["O", 0.6272, 0.6151, 0.4272], ["O", 0.1568, 0.0894, 0.7918], ["Si", 0.3447, 0.5906, 0.6066], ["O", 0.045, 0.7304, 0.8277], ["Si", 0.8824, 0.7397, 0.7235], ["Si", 0.2561, 0.4079, 0.8453], ["Ga", 0.8107, 0.2619, 0.5754], ["Ga", 0.316, 0.6428, 0.5161], ["Ga", 0.8868, 0.9077, 0.9305], ["O", 0.1146, 0.6407, 0.8947], ["O", 0.7834, 0.1432, 0.8262], ["O", 0.3818, 0.9655, 0.5066], ["Ga", 0.0968, 0.3323, 0.4923], ["O", 0.69, 0.4797, 0.9486], ["O", 0.024, 0.4433, 0.4595], ["O", 0.997, 0.2077, 0.5008], ["O", 0.4906, 0.914, 0.4427], ["O", 0.1198, 0.6446, 0.666], ["O", 0.3986, 0.9224, 0.8381], ["O", 0.8054, 0.2241, 0.6732], ["Ga", 0.6874, 0.3294, 0.6514], ["O", 0.5437, 0.2766, 0.8139], ["O", 0.6189, 0.0192, 0.7876], ["O", 0.6286, 0.1506, 0.9988], ["O", 0.0398, 0.8247, 0.5816], ["O", 0.3951, 0.4465, 0.8396], ["O", 0.9607, 0.0309, 0.666], ["O", 0.4028, 0.8744, 0.9853], ["Ga", 0.2022, 0.8356, 0.583], ["Si", 0.9121, 0.5312, 0.5919], ["O", 0.1791, 0.7292, 0.5348], ["Si", 0.2178, 0.9962, 0.7616], ["O", 0.2759, 0.7223, 0.8425], ["O", 0.8057, 0.2371, 0.456], ["O", 0.5552, 0.8331, 0.8918], ["Si", 0.1275, 0.5096, 0.648], ["O", 0.4952, 0.0904, 0.5662], ["O", 0.1662, 0.5173, 0.8322], ["Si", 0.3681, 0.0356, 0.5477], ["Si", 0.0293, 0.7363, 0.5434], ["O", 0.9214, 0.1945, 0.6081], ["O", 0.41, 0.341, 0.5098], ["O", 0.5113, 0.5823, 0.7254], ["O", 0.5301, 0.2981, 0.9505], ["Si", 0.9461, 0.1304, 0.9225], ["O", 0.1702, 0.4267, 0.6848], ["O", 0.4295, 0.7367, 0.4931], ["O", 0.7742, 0.1911, 0.531], ["O", 0.8581, 0.6307, 0.6924], ["O", 0.8238, 0.0749, 0.9447], ["O", 0.2679, 0.77, 0.9341], ["O", 0.1326, 0.2782, 0.7449], ["O", 0.1341, 0.0016, 0.722], ["O", 0.2665, 0.8403, 0.4488], ["O", 0.5375, 0.3375, 0.6802], ["O", 0.2854, 0.1518, 0.5381], ["O", 0.4619, 0.4279, 0.4402], ["Si", 0.1249, 0.2298, 0.7904], ["Si", 0.333, 0.8186, 0.8121], ["O", 0.5332, 0.8624, 0.7151], ["O", 0.8708, 0.8858, 0.8085], ["O", 0.6397, 0.949, 0.9546], ["Ga", 0.761, 0.5207, 0.8299], ["Si", 0.5338, 0.403, 0.8371], ["O", 0.9827, 0.8291, 0.7066], ["Si", 0.8926, 0.8831, 0.4743], ["Si", 0.354, 0.4065, 0.4715], ["Ga", 0.6098, 0.1383, 0.8284], ["O", 0.9936, 0.9125, 0.4405], ["O", 0.8269, 0.4231, 0.5781], ["O", 0.8267, 0.6307, 0.6142], ["O", 0.0674, 0.2299, 0.6717], ["Si", 0.6436, 0.8237, 0.9298], ["O", 0.2861, 0.7301, 0.6204], ["O", 0.7798, 0.7958, 0.916], ["Si", 0.5012, 0.2007, 0.5974], ["Si", 0.5713, 0.4224, 0.9273], ["O", 0.9167, 0.6866, 0.7657]]}, "structure_after_r2scan": {"lattice_angstrom": [[11.106, 0.0, 0.0], [0.0, 11.106, 0.0], [0.0, 0.0, 33.834]], "sites_fractional": [["Si", 0.0359, 0.0068, 0.4061], ["Ge", 0.2244, 0.2295, 0.4062], ["Si", 0.0424, 0.5174, 0.4161], ["Ge", 0.2333, 0.7454, 0.4058], ["Si", 0.533, 0.003, 0.4076], ["Ge", 0.7344, 0.2166, 0.4088], ["Si", 0.5317, 0.5152, 0.4087], ["Ge", 0.7297, 0.7321, 0.4104], ["Si", 0.1199, 0.378, 0.3684], ["Ge", 0.3857, 0.12, 0.3723], ["Si", 0.127, 0.8749, 0.3627], ["Ge", 0.3853, 0.6248, 0.3713], ["Si", 0.6308, 0.372, 0.3698], ["Ge", 0.8845, 0.1153, 0.3696], ["Si", 0.6273, 0.8686, 0.3657], ["Ge", 0.886, 0.6169, 0.3759], ["Si", 0.9996, 0.2499, 0.3283], ["Ge", 0.2544, 0.0049, 0.327], ["Si", 0.9971, 0.7453, 0.3286], ["Ge", 0.2513, 0.5017, 0.3289], ["Si", 0.5031, 0.2507, 0.3293], ["Ge", 0.7514, 0.9986, 0.3271], ["Si", 0.5003, 0.7484, 0.3272], ["Ge", 0.7543, 0.5011, 0.3298], ["Si", 0.1223, 0.125, 0.2872], ["Ge", 0.3778, 0.375, 0.2872], ["Si", 0.1223, 0.625, 0.2872], ["Ge", 0.3778, 0.875, 0.2872], ["Si", 0.6223, 0.125, 0.2872], ["Ge", 0.8778, 0.375, 0.2872], ["Si", 0.6223, 0.625, 0.2872], ["Ge", 0.8778, 0.875, 0.2872], ["Si", 0.0027, 0.0, 0.2462], ["Ge", 0.2472, 0.25, 0.2462], ["Si", 0.0027, 0.5, 0.2462], ["Ge", 0.2472, 0.75, 0.2462], ["Si", 0.5027, 0.0, 0.2462], ["Ge", 0.7472, 0.25, 0.2462], ["Si", 0.5027, 0.5, 0.2462], ["Ge", 0.7472, 0.75, 0.2462], ["Si", 0.1223, 0.375, 0.2052], ["Ge", 0.3778, 0.125, 0.2052], ["Si", 0.1223, 0.875, 0.2052], ["Ge", 0.3778, 0.625, 0.2052], ["Si", 0.6223, 0.375, 0.2052], ["Ge", 0.8778, 0.125, 0.2052], ["Si", 0.6223, 0.875, 0.2052], ["Ge", 0.8778, 0.625, 0.2052], ["Si", 0.0027, 0.25, 0.1641], ["Ge", 0.2472, 0.0, 0.1641], ["Si", 0.0027, 0.75, 0.1641], ["Ge", 0.2472, 0.5, 0.1641], ["Si", 0.5027, 0.25, 0.1641], ["Ge", 0.7472, 0.0, 0.1641], ["Si", 0.5027, 0.75, 0.1641], ["Ge", 0.7472, 0.5, 0.1641], ["Si", 0.1223, 0.125, 0.1231], ["Ge", 0.3778, 0.375, 0.1231], ["Si", 0.1223, 0.625, 0.1231], ["Ge", 0.3778, 0.875, 0.1231], ["Si", 0.6223, 0.125, 0.1231], ["Ge", 0.8778, 0.375, 0.1231], ["Si", 0.6223, 0.625, 0.1231], ["Ge", 0.8778, 0.875, 0.1231], ["Si", 0.9964, 0.0065, 0.0827], ["Ge", 0.2411, 0.2545, 0.0812], ["Si", 0.9926, 0.5055, 0.0817], ["Ge", 0.2512, 0.7441, 0.0831], ["Si", 0.4976, 0.0082, 0.0821], ["Ge", 0.7467, 0.2488, 0.0815], ["Si", 0.5006, 0.5058, 0.082], ["Ge", 0.7415, 0.7522, 0.0814], ["Si", 0.1007, 0.3717, 0.0416], ["Ge", 0.384, 0.1461, 0.0385], ["Si", 0.1137, 0.8674, 0.0476], ["Ge", 0.3845, 0.6308, 0.0382], ["Si", 0.6162, 0.3778, 0.0426], ["Ge", 0.8716, 0.1224, 0.0381], ["Si", 0.6212, 0.8876, 0.0424], ["Ge", 0.8659, 0.6259, 0.038], ["Si", 0.9667, 0.2695, 0.9973], ["Ge", 0.2517, 0.9929, 0.0146], ["Si", 0.9776, 0.7743, 0.0039], ["Ge", 0.2494, 0.483, 0.0086], ["Si", 0.5245, 0.2539, 0.9953], ["Ge", 0.7197, 0.0242, 0.9931], ["Si", 0.4932, 0.7812, 0.0005], ["Ge", 0.7519, 0.4735, 0.9969], ["O", 0.9215, 0.2071, 0.8851], ["O", 0.5494, 0.0631, 0.8709], ["Si", 0.8774, 0.2449, 0.8413], ["O", 0.0006, 0.9935, 0.9108], ["Si", 0.1599, 0.2909, 0.6995], ["O", 0.2997, 0.755, 0.6989], ["O", 0.9932, 0.4829, 0.6261], ["O", 0.8892, 0.876, 0.9865], ["O", 0.7457, 0.816, 0.7287], ["O", 0.9645, 0.6084, 0.556], ["O", 0.6051, 0.5037, 0.8127], ["O", 0.3663, 0.5942, 0.561], ["Si", 0.2081, 0.7566, 0.6638], ["O", 0.8078, 0.6617, 0.8366], ["O", 0.1395, 0.8848, 0.6574], ["O", 0.535, 0.1378, 0.7118], ["O", 0.3174, 0.3615, 0.9824], ["O", 0.7748, 0.8145, 0.4535], ["Si", 0.3839, 0.872, 0.4732], ["O", 0.5896, 0.4, 0.8811], ["Si", 0.1346, 0.656, 0.8493], ["O", 0.3019, 0.2441, 0.6934], ["Si", 0.65, 0.8463, 0.6937], ["O", 0.3015, 0.9526, 0.5766], ["O", 0.447, 0.5159, 0.9285], ["O", 0.6516, 0.7318, 0.6633], ["Si", 0.9329, 0.1737, 0.6535], ["Ga", 0.4229, 0.72, 0.7321], ["O", 0.6797, 0.4955, 0.6602], ["O", 0.8688, 0.3698, 0.9839], ["Si", 0.4417, 0.2153, 0.6824], ["Si", 0.8545, 0.1691, 0.4927], ["O", 0.2239, 0.5046, 0.6168], ["O", 0.984, 0.2406, 0.8089], ["O", 0.9433, 0.8016, 0.5072], ["O", 0.3396, 0.0345, 0.7476], ["O", 0.818, 0.0855, 0.7422], ["Ga", 0.7822, 0.0129, 0.7878], ["O", 0.6804, 0.9713, 0.6725], ["Ga", 0.3107, 0.4276, 0.9324], ["O", 0.039, 0.7123, 0.9653], ["O", 0.1804, 0.3743, 0.5351], ["O", 0.849, 0.0218, 0.4876], ["Ga", 0.5101, 0.5131, 0.6777], ["O", 0.6312, 0.261, 0.6025], ["Si", 0.0415, 0.9421, 0.6886], ["O", 0.2423, 0.3141, 0.454], ["O", 0.2308, 0.3764, 0.8902], ["Si", 0.7521, 0.6261, 0.6571], ["O", 0.2856, 0.5359, 0.4775], ["O", 0.2052, 0.9972, 0.964], ["O", 0.8278, 0.3795, 0.8421], ["Si", 0.3051, 0.3031, 0.5434], ["Ga", 0.7144, 0.1004, 0.703], ["O", 0.123, 0.1139, 0.4234], ["Si", 0.8961, 0.7462, 0.8112], ["O", 0.4104, 0.7431, 0.7837], ["O", 0.5649, 0.7327, 0.9616], ["O", 0.3911, 0.311, 0.5837], ["Si", 0.4699, 0.9448, 0.8753], ["Si", 0.1482, 0.6685, 0.9381], ["O", 0.2128, 0.8693, 0.7846], ["O", 0.3693, 0.9667, 0.9096], ["O", 0.2047, 0.5478, 0.9584], ["Si", 0.2982, 0.9036, 0.9441], ["O", 0.4459, 0.5711, 0.634], ["O", 0.1247, 0.6368, 0.4224], ["O", 0.0166, 0.2046, 0.957], ["O", 0.2152, 0.3047, 0.8156], ["O", 0.4507, 0.1551, 0.639], ["O", 0.6236, 0.1063, 0.4233], ["Ga", 0.495, 0.0055, 0.7474], ["O", 0.623, 0.6162, 0.4271], ["O", 0.1542, 0.0916, 0.793], ["Si", 0.334, 0.5943, 0.606], ["O", 0.0301, 0.7331, 0.8291], ["Si", 0.8707, 0.7404, 0.7244], ["Si", 0.2482, 0.4146, 0.8446], ["Ga", 0.802, 0.2656, 0.5742], ["Ga", 0.3081, 0.6493, 0.5147], ["Ga", 0.8779, 0.9061, 0.9323], ["O", 0.0994, 0.6354, 0.8953], ["O", 0.7744, 0.1442, 0.8264], ["O", 0.3654, 0.9881, 0.5016], ["Ga", 0.0905, 0.3402, 0.4903], ["O", 0.6832, 0.4891, 0.9491], ["O", 0.0184, 0.45, 0.4576], ["O", 0.99, 0.2173, 0.5007], ["O", 0.4877, 0.9152, 0.4426], ["O", 0.1097, 0.6497, 0.666], ["O", 0.3977, 0.9168, 0.8346], ["O", 0.7926, 0.2252, 0.6727], ["Ga", 0.6772, 0.3319, 0.6499], ["O", 0.529, 0.2771, 0.8162], ["O", 0.6078, 0.0264, 0.7861], ["O", 0.6262, 0.1526, 0.9958], ["O", 0.032, 0.8288, 0.5808], ["O", 0.3868, 0.4548, 0.838], ["O", 0.9484, 0.0334, 0.6664], ["O", 0.381, 0.8777, 0.986], ["Ga", 0.1946, 0.8374, 0.5797], ["Si", 0.901, 0.5365, 0.5924], ["O", 0.1666, 0.7298, 0.5334], ["Si", 0.2073, 0.9965, 0.7619], ["O", 0.2585, 0.731, 0.8459], ["O", 0.8006, 0.2435, 0.4551], ["O", 0.55, 0.8314, 0.8906], ["Si", 0.1169, 0.5138, 0.6489], ["O", 0.4828, 0.0996, 0.5636], ["O", 0.1575, 0.5234, 0.8312], ["Si", 0.3555, 0.0456, 0.5449], ["Si", 0.0174, 0.7402, 0.5428], ["O", 0.9094, 0.1973, 0.608], ["O", 0.4011, 0.3438, 0.5092], ["O", 0.4994, 0.5813, 0.7236], ["O", 0.5267, 0.3054, 0.9501], ["Si", 0.944, 0.1239, 0.9237], ["O", 0.1536, 0.4304, 0.6862], ["O", 0.4196, 0.7573, 0.4989], ["O", 0.7665, 0.196, 0.5297], ["O", 0.846, 0.631, 0.6935], ["O", 0.8191, 0.0713, 0.9445], ["O", 0.2477, 0.7728, 0.9337], ["O", 0.1224, 0.2762, 0.7449], ["O", 0.1177, 0.0027, 0.7237], ["O", 0.2633, 0.8389, 0.4478], ["O", 0.5244, 0.3404, 0.6773], ["O", 0.2691, 0.1619, 0.5402], ["O", 0.461, 0.4257, 0.4396], ["Si", 0.1175, 0.2309, 0.7908], ["Si", 0.3203, 0.8131, 0.8122], ["O", 0.5217, 0.8616, 0.7177], ["O", 0.8541, 0.8848, 0.809], ["O", 0.6305, 0.9518, 0.954], ["Ga", 0.7518, 0.5152, 0.8323], ["Si", 0.5243, 0.4076, 0.8368], ["O", 0.9688, 0.8303, 0.7064], ["Si", 0.886, 0.8884, 0.4729], ["Si", 0.3504, 0.41, 0.4702], ["Ga", 0.6014, 0.1407, 0.8285], ["O", 0.9899, 0.9136, 0.4399], ["O", 0.8159, 0.4264, 0.5799], ["O", 0.8168, 0.6356, 0.6152], ["O", 0.055, 0.2324, 0.6714], ["Si", 0.6336, 0.8258, 0.9301], ["O", 0.273, 0.7337, 0.6188], ["O", 0.7702, 0.7938, 0.9177], ["Si", 0.4894, 0.2073, 0.5957], ["Si", 0.5648, 0.4319, 0.9276], ["O", 0.9066, 0.6879, 0.7665]]}, "definitions": "The barrier for holes is the channel's valence edge less the insulator's, and that for electrons is the insulator's conduction edge less the channel's. By our own rule, the glass's valence edge passes over one filled level for every 20 anions, which in oxides usually puts it 0.2 to 0.7 eV under the highest, and with nitrogen can put it further. Its conduction edge passes over up to as many empty levels that are spread over fewer than ten atoms.", "run_times": ["r²SCAN and HSE06 on the channel's crystal in our DFT code (8 atoms): 40 s on 16 vCPUs (AMD EPYC).", "melt, quench and vibrations of the glass with PET-MAD, 6 runs (114 atoms): 1,283 to 2,801 s each on 4 vCPUs (AMD EPYC, Intel Xeon).", "r²SCAN relaxation of the glass in our DFT code, 6 runs (114 atoms): 145 to 784 s each on 16 vCPUs (AMD EPYC, Intel Xeon).", "levels of the glass in our DFT code, once with HSE06 and twice with dielectric-dependent PBE0, 6 runs (114 atoms): 273 to 791 s each on 16 vCPUs (AMD EPYC, Intel Xeon).", "melt and quench of the insulator on the channel with PET-MAD, 10 runs (238 atoms): 671 to 2,438 s each on 16 vCPUs (AMD EPYC, Intel Xeon).", "r²SCAN relaxation of the stack in our DFT code, 10 runs (238 atoms): 186 to 750 s each on 16 vCPUs (AMD EPYC, Intel Xeon)."]}